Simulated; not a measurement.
{"formula": "Sc3Ni2Au", "space_group": "P4/mmm", "property": "plasma frequency and Fermi velocity", "method": {"name": "r²SCAN", "program": "The DFT code and BoltzTraP2 26.3.1", "known_error": "In our tests on 28 metals, its plasma frequencies missed the measured ones by 13% in the median and were mostly too high, most of all in the magnets Fe and FeSn, at 1.7 and 2.6 times the measured."}, "notes": ["BoltzTraP2 interpolated the bands from 1200 irreducible k-points. The sums over the Fermi surface are at 300 K, without spin–orbit coupling. The plasma frequency is Drude's, unscreened. All electrons are taken to have one mean free path λ, which isn't calculated. Correlations that make electrons heavier are left out."], "values": {"plasma_frequency_eV": 5.97, "rms_fermi_velocity_1e5_m_per_s": 5.82, "resistivity_times_mean_free_path_1e-16_ohm_m2": 8.37, "lowest_plasma_frequency_eV": 5.46, "highest_plasma_frequency_eV": 6.21, "resistivity_times_mean_free_path_along_best_axis_1e-16_ohm_m2": 7.95, "resistivity_times_mean_free_path_along_worst_axis_1e-16_ohm_m2": 9.38}, "structure": {"cell": {"a": 3.2, "c": 9.874}, "sites": [["Sc", "1a", 0, 0, 0], ["Sc", "2g", 0, 0, 0.3136], ["Ni", "2h", 0.5, 0.5, 0.1581], ["Au", "1d", 0.5, 0.5, 0.5]], "relaxed_in": "r²SCAN", "starting_structure": "a calculated one from the Alexandria database"}, "ground_state": {"method": "r²SCAN", "program": "dft", "energy_above_hull_meV_per_atom": 15, "magnetic_order": "none"}, "notes_on_the_results": {"notes": ["The plasma frequency is 6.21 eV in the ab plane and 5.46 along c, with a root mean square of 5.97. On their own k-mesh, these sums have 0.68 states per eV and atom at the Fermi level.", "The resistivity times λ is 7.95 × 10⁻¹⁶ Ω m² in the ab plane and 9.38 along c, with a harmonic mean of 8.37."]}, "run_times": {"this_property": ["r²SCAN single point with band energies, 5 runs (6 atoms, 432 k-points): from 10 s (bands at 84 k-points) to 26 s (bands at 320 k-points) on 4 vCPUs (AMD EPYC), summing to 1.7 min.", "r²SCAN single point with band energies, 2 runs (6 atoms, 432 k-points): 8 s (bands at 480 k-points) and 15 s (bands at 1,200 k-points) on 16 vCPUs (AMD EPYC).", "BoltzTraP2, band interpolation and Boltzmann transport, 4 runs (6 atoms, 6 bands): from 11 s (198 irreducible k-points) to 17 s (1,200 irreducible k-points) on 4 vCPUs (Intel Xeon), summing to 53 s.", "Together these used 16 vCPU-minutes."]}}